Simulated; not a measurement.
{"formula": "Ba2WO3F4", "space_group": "Cc", "property": "barrier to an ion's migration", "of": {"ion": "Ba", "charge": 2, "mechanism": "interstitial", "path": "the easiest"}, "method": {"name": "HSE06 in a supercell, on paths from nudged elastic bands in the learned potential PET-MAD", "program": "The DFT code, with UPET 0.3.1 and ASE 3.30 for the paths", "known_error": "In our tests on 21 barriers of charged defects in insulators, nearly all of them vacancies, HSE06 missed the measured one by 0.16 eV on average and was too low in 17, where r²SCAN missed by 0.13 eV."}, "notes": ["The barrier is the least energy, above the lowest form of one isolated interstitial, at which the hops that were found join into an endless path. The energy to make the interstitial, its binding to other defects, and zero-point motion are left out.", "The supercell has 60 atoms and repeats every 9.3 Å, with the crystal's lattice held. The interstitial is made by adding Ba²⁺, against a uniform background charge, so no polaron goes with it. The lattice is r²SCAN's, and HSE06's own could give another barrier. The potential has no notion of charge, so its own energies may be those of another charge.", "The potential's own figures, the hops' lengths and the size corrections come from structures that the learned potential PET-MAD relaxed and DFT didn't. The potential was trained on r²SCAN, and has no notion of charge.", "Each energy has its own size correction, for the strain between the defect and its periodic copies, which the potential finds in a cell of 300 atoms. By a sum over point charges, the charge's interaction with its copies makes the barrier too high by about 0.8 eV divided by the static permittivity, which wasn't calculated.", "HSE06 samples the supercell's whole zone with one special k-point.", "The search follows a limited number of forms and hops, and can miss a lower path.", "Fixed settings of the search for hops, unless a run says otherwise: BFGS relaxes the defect's forms to 0.015 eV/Å or for 150 steps, whichever comes first. Each hop is first relaxed halfway along, in up to 5 of the roomiest ways past the atoms in between. Only hops that may bear on a barrier, and a few more, get a band, by one of those ways. Another way gets one only if its middle lies below that band's top, so a lower way can be missed. A band starts with 5 to 9 images between its ends, and has springs of 1 eV/Å² and the improved tangent. FIRE moves it to 0.3 eV/Å or for 25 steps, and then, with its top image climbing and looser limits for the others, to 0.04 eV/Å or for 80 steps. A band that passes a resting place is split there. A top image that hasn't settled is then moved on its own, by BFGS. A hop is given up if its ends relax to other places, if over 0.12 eV/Å is left on its top image, or if an atom jumps over 2.2 Å between images. In a larger cell BFGS relaxes each form and saddle to 0.01 eV/Å or for 110 steps, with a saddle kept from moving along its unstable mode, or along its band if none is found. It counts as lost there if its fastest atom's distance to one of its 4 nearest neighbours changes by over 0.3 Å. Any band still running 120 minutes into the search is stopped, and so is any relaxation at 180 minutes.", "Fixed settings of the denser bands in PET-MAD: up to 12 hops that still have no saddle, and may decide the easiest path or the barrier that was asked for, get such bands from two starts, and keep the lower. Those have 7 to 35 images between their ends, whatever number the run has set, and springs of 5 eV/Å². FIRE moves them whole for up to 250 steps, and only then do their top images climb, by BFGS. They are given up 220 minutes into the search, and in this potential the search's other two limits on time are 180 minutes longer than usual.", "Fixed settings of DFT's correction of a hop: it takes up to 10 quasi-Newton steps, which start from the potential's force constants and move no atom over 0.2 Å. They end once the next is predicted to change the energy by under 0.02 eV, or 0.06 after the last that is allowed, and that change is added. A saddle whose first forces reach 0.15 eV/Å (rms) is also tested by a step off it, if any step is left. HSE06 takes its own such steps after the semilocal functional's, from that one's geometry and force constants wherever it has settled the cell.", "The values leave out spin–orbit coupling.", "The remaining notes are on the crystal's structure and ground state.", "In a wide-gap oxide of Ti, V, Nb, Ta, Mo or W, the gap in r²SCAN is typically 0 to 15% below the measured edge of absorption, by our tests.", "With spin–orbit coupling a gap in r²SCAN is usually too narrow, so it needn't be nearer the real one than the gap without."], "values": {"barrier_eV": 1.09, "path_crosses_the_crystal": "along [101]", "hops_calculated_in_DFT": [{"between": "two like interstitial sites", "atoms_move_by_Å": [3.21, 2.81], "saddle_above_the_lowest_form_eV": 1.09}, {"between": "two like interstitial sites", "atoms_move_by_Å": [3.46, 2.71], "saddle_above_the_lowest_form_eV": 1.2}], "neighbours_of_the_ion_that_moves_farthest": {"at_the_limiting_saddle": "3 F at 2.35 to 2.64 Å and 2 O at 2.45 to 2.49 Å", "nearest_other_atom_there": "F at 2.85 Å", "nearest_F_there_had_they_not_moved": "1.57 to 3.06 Å", "nearest_F_when_it_is_on_its_lattice_site": "7 at 2.69 to 3.01 Å"}, "size_correction_in_the_barrier_eV": -0.12, "by_the_learned_potential_alone": {"barrier_eV": 1.13, "energies_along_the_limiting_hop_without_size_correction_eV": [0.0, 0.42, 0.8, 1.07, 1.25, 0.56, 0.01], "limiting_hop_bows_by_Å": 0.4}}, "structure": {"cell": {"a": 11.481, "b": 9.438, "c": 7.186, "beta": 126.06}, "sites": [["Ba", "4a", 0, 0.1181, 0], ["Ba", "4a", 0.2076, 0.3246, 0.6716], ["W", "4a", 0.3827, 0.031, 0.5483], ["O", "4a", 0.0583, 0.4077, 0.1783], ["O", "4a", 0.2833, 0.1835, 0.3929], ["O", "4a", 0.3674, 0.0607, 0.7919], ["F", "4a", 0.0022, 0.1507, 0.3785], ["F", "4a", 0.1886, 0.0834, 0.893], ["F", "4a", 0.32, 0.4628, 0.0567], ["F", "4a", 0.4619, 0.1664, 0.1905]], "relaxed_in": "r²SCAN", "starting_structure": "a calculated one from the Materials Project"}, "ground_state": {"method": "r²SCAN", "program": "dft", "energy_above_hull_meV_per_atom": 0, "magnetic_order": "none"}, "notes_on_the_results": {"notes": ["As the potential relaxes it, without DFT, the interstitial is at (0.19, 0.32, 0.03), with 4 F at 2.36 to 2.72 Å and 3 O at 2.49 to 2.86 Å.", "For comparison, r²SCAN by the DFT code puts the limiting saddle 1.23 eV above the same form of the interstitial, with the same correction for the cell's size, where HSE06 has 1.09.", "On the interstitial as r²SCAN had relaxed it, HSE06 found forces of 0.28 eV/Å (rms), and took 1 step, which moved atoms by up to 0.06 Å. On the saddle as r²SCAN had relaxed it, HSE06 found forces of 0.27 eV/Å (rms), and took 2 steps, which moved atoms by up to 0.05 Å.", "Of 8 candidate hops, the potential has a finished band for 6. With no correction for the cell's size, it has the limiting hop's top at 1.25 eV. The lowest hops that this calculation left to the potential are one in which 2 atoms move together, by 4.48 and 2.71 Å, with its top at 1.50 eV; one in which 2 atoms move together, by 5.17 and 2.81 Å, at 2.52 eV. Those with no finished band include one of 4.84 Å, whose roughly relaxed middle lies at 2.14 eV.", "HSE06's barrier was sought only for the easiest path. In the semilocal functional, the easiest path takes 1.19 eV, and joining hops into one network in all three directions takes 1.23 eV, by a calculation that rests partly on structures which only the potential relaxed.", "In the supercell the potential has 1.25 eV for the saddle that limits its own easiest path, and on the same structures, with no atom moved, a second potential, PET-OMat, has 1.35 eV."]}, "run_times": {"this_property": ["HSE06 single point, 10 runs: from 26 s (20 atoms, 12 k-points) to 69 s (61 atoms, 1 k-point, charged cell) on 16 vCPUs (Intel Xeon), summing to 7.7 min.", "r²SCAN single point, 10 runs: from 14 s to 41 s (both of those: 61 atoms, 1 k-point, charged cell) on 4 vCPUs, summing to 4.9 min.", "The learned potential PET-MAD, relaxations and nudged elastic bands for an interstitial's hops, then single points of the smaller cell in PET-OMat (61 atoms, at least 6 paths, minima and saddles relaxed again with 301 atoms): 48 min on 16 vCPUs (Intel Xeon).", "The learned potential PET-MAD, finite-difference Hessian to precondition DFT's steps, 3 runs (61 atoms): 30 to 53 s each on 4 vCPUs, summing to 2.2 min.", "Together these used 15 vCPU-hours."]}}